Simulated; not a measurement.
{"step": "MoI3* → MoI2* + I*", "face": "Mo(321)", "about": "Part of a network of reactions for the thermal atomic layer deposition of Mo on itself. The slab was cut from the crystal at rev-vdW-DF2's lattice (a = 3.149 Å), and is 8.2 Å thick, with its lowest 45% of atoms held. It has narrow (110) terraces, between close-packed steps. In rev-vdW-DF2's tests of this slab with Cl, CO and an adatom, a finer k-mesh than the energies' moved an energy of adsorption by up to 0.02 eV (0.9%), a wider cell (where the site was the same) by 0.010 eV (0.5%), and more held layers by 0.007 eV (0.4%), where the percentages are of those energies' mean size.", "method": "Plane-wave PAW DFT in our DFT code. rev-vdW-DF2 made the structures and vibrations, from starts that learned potentials proposed, and r²SCAN+rVV10, optB88-vdW and RPBE are single points on those structures. optB88-vdW is close kin to rev-vdW-DF2, so their agreement shows little, and RPBE has no dispersion, so it binds large fragments too weakly. A star marks what is adsorbed. Each fragment is alone in its cell on a clean face, where a film that grows is crowded and rough. Energies are electronic, with no zero-point energy unless they say so. The slab is Mo66, with its lowest 30 atoms held, in a cell of 1.11 nm² by 25 Å, with a dipole correction. Its k-mesh is 2×2 shifted for structures and 3×3 for energies, which are extrapolated from a Gaussian smearing of 0.2 eV. Each energy had a search for lower electronic states. rev-vdW-DF2's also tested for a magnet, and the other methods have spin only where it found one. Wavenumbers are with the slab held still, so by the reduced mass the stretch of a bond to one of its atoms is too low, by up to about half where that atom is much the lighter. Reactants and products are each at their lowest found, and apart, from runs that aren't among those timed here. Atoms count as bonded within 1.22 times the sum of their covalent radii plus 0.1 Å, and hollows of different stacking aren't told apart.", "search": "The learned potential PET-MAD began 18 scans and 40 guesses with the bonds half made, and refined the lowest, which it also tried at 24 other places. Another learned potential climbed from 32 copies of the lowest tops. DFT tried 4 of the lowest paths, and a lower one may exist. Moves between sites and conformers are taken to be faster than the step. One calculator jumped between all these structures, which is the likely cause of any warning on its trajectory's energy.", "known_errors": ["Against 15 barriers of small molecules on Ru, Rh, Ir and NiAl, derived from measurements (three are those of functionals that match molecular beams, one of them RPBE), the mean absolute error was 0.41 eV (46% of the mean size) in rev-vdW-DF2, 0.50 (55%) in r²SCAN+rVV10, 0.35 (39%) in optB88-vdW and 0.16 (18%) in RPBE. On average rev-vdW-DF2 put the 7 from the gas 0.56 eV (77%) too low, the 5 splittings on the surface 0.29 eV (31%) too low and the 3 recombinations 0.28 eV (22%) too high. In rev-vdW-DF2, 29 differences between them of over 0.2 eV (0.87 on average) were 58% off, and 86% had the right sign. So rev-vdW-DF2 missed our pass mark (0.2 eV and 25%, with differences under 50% off and 85% right in sign). RPBE met it. Trends between faces are barely tested. No measured case had a halogen, a precursor or a large ligand, or was on Mo or a silicide.", "In all 26 whole reactions that were checked against tabulated enthalpies (of metal halides, carbonyls and RuO₄), all four methods put the way from the gaseous precursor to the film too far uphill, by a mean 1.6 to 1.9 eV a molecule (47% to 57% of the mean size). Their spread doesn't show this error, and how it's shared among the steps is unknown.", "A random 162 steps were searched again on PET-MAD alone, about three times as hard and from another seed. In rev-vdW-DF2 its top was over 0.1 eV lower (about 14% of a typical barrier) in 24, and that much higher in 11. Only 10 of the lower ones were converged saddles that lead to the products, and those were at most 0.5 eV lower.", "As a test of the program alone, VASP made r²SCAN+rVV10 single points on the same structures for 1099 steps of smaller fragments without spin. Its barriers differed from our DFT code's by a mean 0.004 eV (0.6% of their mean size), and by at most 0.03."], "outcome": "The top is a saddle that was converged on DFT's forces, with a negative curvature along its mode. DFT relaxations from its two sides gave the structures before and after it. Those could stop at 0.05 eV/Å, so either may be a shelf and no true minimum. The Mo–I distance is already 3.47 Å in the minimum before this saddle, as such a bond is stretched in the reactant too.", "top_above_the_reactants_eV": {"rev-vdW-DF2": 0.05, "r²SCAN+rVV10": 0.06, "optB88-vdW": 0.05, "RPBE": 0.03, "range": "0.03 eV, of values near zero (0.01 eV without RPBE)"}, "reaction_energy_eV": {"rev-vdW-DF2": -0.2, "r²SCAN+rVV10": -0.26, "optB88-vdW": -0.14, "RPBE": -0.25, "range": "0.12 eV, 56% of their mean size (0.12 eV without RPBE)", "signs": "agree"}, "rates": {"about": "By transition-state theory, at kT/h over the highest in free energy of the top and the two sides, with no tunnelling, diffusion or count of equivalent paths. Where two fragments meet, a constant is per site, and is to be multiplied by both coverages. The adsorbate's atoms vibrate harmonically on a rigid slab, with imaginary modes and those under 50 cm⁻¹ raised to that, which understates the entropy of what is loosely bound.", "°C": [200, 300, 400], "forward": {"rev-vdW-DF2_zero_point_change_to_the_top_eV": 0.0, "rev-vdW-DF2_prefactor_over_the_top_at_300_°C_per_s": "1.1e+12", "log10_rate_constant_per_s": {"rev-vdW-DF2": [11.5, 11.6, 11.6], "r²SCAN+rVV10": [11.4, 11.5, 11.6], "optB88-vdW": [11.5, 11.6, 11.7], "RPBE": [11.7, 11.8, 11.8], "range": [0.3, 0.3, 0.2], "range_without_RPBE": [0.1, 0.1, 0.1]}}, "backward": {"rev-vdW-DF2_zero_point_change_to_the_top_eV": 0.0, "rev-vdW-DF2_prefactor_over_the_top_at_300_°C_per_s": "1.3e+12", "log10_rate_constant_per_s": {"rev-vdW-DF2": [9.5, 9.9, 10.3], "r²SCAN+rVV10": [8.7, 9.3, 9.7], "optB88-vdW": [10.1, 10.5, 10.7], "RPBE": [9.2, 9.7, 10.0], "range": [1.4, 1.2, 1.0], "range_without_RPBE": [1.4, 1.2, 1.0]}}}, "in_rev-vdW-DF2": {"apart": {"MoI3*": "Mo to 6 Mo; I to 1 Mo; I to 2 Mo; I to 3 Mo", "MoI2*": "Mo to 6 Mo; I to 2 Mo; I to 3 Mo", "I*": "I to 3 Mo"}, "along_the_path": {"before": {"eV_against_the_top_on_the_structures_mesh": -0.05, "parting_Mo1–I3_Å": 3.47, "bonded": "Mo to 6 Mo; I to 1 Mo; I to 2 Mo; I to 3 Mo"}, "top": {"eV_against_the_top_on_the_structures_mesh": 0.0, "parting_Mo1–I3_Å": 4.21, "bonded": "Mo to 6 Mo; I to 1 Mo; I to 2 Mo; I to 3 Mo"}, "after": {"eV_against_the_top_on_the_structures_mesh": -0.1, "parting_Mo1–I3_Å": 4.63, "bonded": "Mo to 6 Mo; I to 1 Mo; I to 3 Mo (×2)"}}, "at_the_top": {"bonds_to_the_slab_Å": {"Mo1–Mo(s)": [2.42, 2.56, 2.7, 2.89, 3.0, 3.07], "I2–Mo(s)": [2.79], "I3–Mo(s)": [2.79, 2.8], "I4–Mo(s)": [2.85, 2.92, 2.95]}, "own_bonds_Å": {"Mo1–I2": 2.87}, "bader_charge_e": -1.15, "bader_charges_e": {"Mo1": 0.13, "I2": -0.43, "I3": -0.42, "I4": -0.42}, "work_function_eV": {"clean": 4.45, "with_it": 4.41}, "d_band_centre_of_the_bonded_atoms_when_clean_eV": -0.18, "largest_move_of_a_slab_atom_Å": 0.19, "wavenumbers_cm-1": "20i 26 45 47 57 71 103 111 116 126 142 207", "structure_Å": "Mo1 0.00 0.00 0.76; I2 -2.20 0.97 2.33; I3 -0.21 -3.87 2.39; I4 3.05 1.16 2.08; Mo(s) -0.78 0.17 -1.52; Mo(s) 1.29 -1.74 -1.42; Mo(s) 2.19 0.66 -0.67; Mo(s) 0.21 2.59 -0.72; Mo(s) -2.74 -0.62 0.09; Mo(s) -0.72 -2.37 0.09; Mo(s) 1.22 -4.46 0.06; Mo(s) 5.18 1.19 0.03; Mo(s) 3.17 3.16 0.05"}}, "doubts": ["Some of these results are doubtful; see the notes after them."], "notes_on_the_results": {"doubts": ["MoI3* is 0.21 eV higher in rev-vdW-DF2 in the lowest pose found with no bond past the usual limit."]}, "run_times": ["a search for a fragment's poses with the learned potential PET-MAD (70 atoms): 286 s on 16 vCPUs (AMD EPYC).", "a search for a step's saddles with the learned potential PET-MAD (70 atoms): 307 s on 16 vCPUs (AMD EPYC).", "rev-vdW-DF2 search for a saddle and its ends in our DFT code, with the learned potential PET-MAD choosing the steps, 6 runs (70 atoms): 336 to 1,102 s each on 16 vCPUs (AMD EPYC, Intel Xeon).", "rev-vdW-DF2 relaxation of a slab in our DFT code (66 atoms): 29 s on 16 vCPUs (AMD EPYC).", "rev-vdW-DF2 single point on a slab in our DFT code, with a search for lower electronic states, 3 runs (66 to 70 atoms): 16 to 318 s each on 16 vCPUs (AMD EPYC).", "r²SCAN+rVV10 single point on a slab in our DFT code, with a search for lower electronic states, 2 runs (66 to 70 atoms): 117 to 587 s each on 16 vCPUs (AMD EPYC, Intel Xeon).", "optB88-vdW single point on a slab in our DFT code, with a search for lower electronic states, 2 runs (66 to 70 atoms): 36 to 69 s each on 16 vCPUs (AMD EPYC).", "RPBE single point on a slab in our DFT code, with a search for lower electronic states, 2 runs (66 to 70 atoms): 34 to 42 s each on 16 vCPUs (AMD EPYC).", "searches for saddles and their ends with a learned potential, and not DFT (70 atoms): 23 s on one shared H100.", "rev-vdW-DF2 force constants of an adsorbate by finite differences in our DFT code (70 atoms): 324 s on 16 vCPUs (AMD EPYC)."]}